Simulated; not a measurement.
{"formula": "ZnAs2", "space_group": "P2_1/c", "property": "relaxed structure and ground state", "method": {"name": "r²SCAN+D3", "program": "dft", "in_general": "The crystal is relaxed with density functional theory in a plane-wave PAW code, using r²SCAN+D3, with spin. That is r²SCAN, a meta-GGA functional, with the D3(BJ) correction for dispersion forces. DFT starts from a learned potential's guess (PET-MAD or PET-OMat) where that lies near the starting structure, and from the starting structure too where the guess goes far. A few collinear magnetic orders are tried wherever a moment survives, and the relaxation keeps the starting symmetry unless such an order lowers it. All this is at 0 K, for perfectly ordered crystals, without zero-point energy, spin–orbit coupling or a Hubbard U. D3 adds an attraction between pairs of atoms, whose strength goes by their elements and their numbers of neighbours. It is used with Becke–Johnson damping and without its three-body term. D4 has one, but its pair terms differ too, since they depend on charges and have other fitted numbers. In the binding between layers, chains or molecules, that difference outweighed the triples in about half of 38 crystals that we compared. For some elements the pairs' strength can change abruptly with the number of neighbours, which put steps of up to 75 meV per atom in the energies of their measured crystals as we scaled the cells. Such steps turned up with Cr, Mn, Fe, Co, Ni, Ge, Mo, Tc, Ru, Pd, In, Sn, W, Re, Tl and Pb, though seldom with some of them."}, "values": {"volume_Å3_per_atom": 22.83, "density_g_per_cm3": 5.22, "formation_energy_eV_per_atom": -0.201, "band_gap_eV": 0.54, "least_direct_gap_eV": 0.54, "magnetic_order": "none"}, "structure": {"cell": {"a": 9.223, "b": 7.638, "c": 7.965, "beta": 102.47}, "sites": [["Zn", "4e", 0.0818, 0.2495, 0.3946], ["Zn", "4e", 0.3891, 0.6006, 0.2233], ["As", "4e", 0.0669, 0.7439, 0.8925], ["As", "4e", 0.2379, 0.5121, 0.4325], ["As", "4e", 0.2439, 0.5072, 0.9371], ["As", "4e", 0.3856, 0.5754, 0.7195]], "relaxed_in": "r²SCAN+D3", "starting_structure": "a measured one from the Crystallography Open Database", "before_relaxation": {"space_group": "P2_1/c", "cell": {"a": 9.287, "b": 7.691, "c": 8.01, "beta": 102.28}, "sites": [["Zn", "4e", 0.0809, 0.2479, 0.3957], ["Zn", "4e", 0.3925, 0.5963, 0.2207], ["As", "4e", 0.0691, 0.7468, 0.8919], ["As", "4e", 0.2401, 0.513, 0.4345], ["As", "4e", 0.2414, 0.5082, 0.9368], ["As", "4e", 0.3803, 0.5776, 0.7226]]}}, "measured": ["Measured at an unlisted temperature: a = 9.287 Å, b = 7.691 Å, c = 8.010 Å and β = 102.28° (Fleet, Acta Crystallographica B 30, 122, 1974; COD 2106677). The relaxed volume is 2.0% smaller. In the measured cell, the relaxed fractional coordinates put every atom within 0.07 Å of its measured place."], "notes_on_the_results": {"notes": ["Relaxed ZnAs₂: space group P2_1/c, 24 atoms in the primitive cell, 22.83 Å³ per atom, 5.22 g/cm³", "Neighbours: Zn1 has 4 As (2 at 2.40, 1 at 2.44 and 1 at 2.45 Å) [ZnAs₄ tetrahedron]. Zn2 has 4 As (1 at 2.43, 1 at 2.47 and 2 at 2.49 Å) [ZnAs₄ tetrahedron, angles 106 to 124°]. As1 has 2 Zn at 2.40 Å and 2 As at 2.41 and 2.42 Å. As2 has 2 As at 2.42 and 2.44 Å and 2 Zn at 2.45 and 2.49 Å. As3 has 2 As at 2.41 and 2.44 Å and 2 Zn at 2.44 and 2.49 Å. As4 has 2 Zn at 2.43 and 2.47 Å and 2 As at 2.44 Å. The shortest Zn–Zn distance is 3.98 Å.", "Formation energy: −0.201 eV per atom, from hcp Zn (space group P6_3/mmc) and grey As (space group R-3m).", "Magnetism: no moments survive from a start with parallel spins.", "Band gap (r²SCAN+D3): 0.54 eV, direct, at Γ."]}, "run_times": {"this_calculation": ["The learned potential PET-MAD, first guess at the structure, which DFT may not use (24 atoms): 23 s on 4 vCPUs (AMD EPYC).", "r²SCAN+D3 single point, 3 runs (24 atoms): from 17 s (80 k-points) to 32 s (96 k-points) on 16 vCPUs (AMD EPYC), summing to 69 s.", "r²SCAN+D3 relaxation (24 atoms, 36 k-points, 5 steps): 26 s on 16 vCPUs (AMD EPYC).", "r²SCAN+D3 single point with band energies, 2 runs (24 atoms, 40 k-points): 11 s (bands at 5 k-points) and 40 s (bands at 99 k-points) on 16 vCPUs (AMD EPYC).", "s-dftd3, D3 dispersion energies at several volumes (24 atoms): 1 s on 4 vCPUs (AMD EPYC).", "Together these used 41 vCPU-minutes."]}}